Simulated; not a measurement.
{"formula": "Ba8Ag5Au", "space_group": "I-4", "property": "orbital make-up of the electronic states", "method": {"name": "r²SCAN, with Löwdin's projections of the states", "program": "our DFT code", "known_error": "In our tests on 61 crystals, our DFT code and VASP agreed within 0.05 eV on a centre and 1 point on a share nine times in ten, but another choice of orbitals often changes a share by 10 to 60% of itself, and typically moves a centre by 0.1 eV, or by 0.3 for an early metal's d and 0.7 for a metal's p."}, "notes": ["Our DFT code projects the states on free atoms' orbitals, made orthogonal by Löwdin's method, and our own script averages over energy, so counts and shares are approximate.", "A shell's centre is the mean energy of the middle 80% of its filled states, over all its element's atoms, and its marks are the means around their 10% and 90% points. Its count includes its share of the bonds, so a formally empty shell has one too.", "Energies are from the Fermi level, and states are counted down to −12 eV, or −17 for Ba 5p. A shell may have gaps between its marks, so its centre is a mean and needn't be a level. Weight in a distant band can pull a mark far out, and the centre too.", "Densities of states are of both spins, and are converged to about 5%, except beside narrow peaks and in dips. Those at the Fermi level are averaged over about 0.1 eV, so beside a steep edge they take in its tail.", "The rest of the states lies in shells that aren't named, such as most elements' outer s, or in no orbital, as between the atoms. Most metals' empty p shells aren't projected on, so their neighbours' counts and shares take in part of that weight.", "The empty d shell of Ba is projected on for the shares, and not for the counts.", "The d shell of Ba is wide enough to take in part of the neighbours' states, so its weight at the Fermi level can be too high.", "These states are calculated without spin–orbit coupling, which would split Au 5d and Ba 5p."], "structure": {"cell": {"a": 10.285, "c": 10.333}, "sites": [["Ba", "8g", 0.0625, 0.1917, 0.3108], ["Ba", "8g", 0.0625, 0.3149, 0.9403], ["Ag", "2a", 0, 0, 0], ["Ag", "8g", 0.1237, 0.25, 0.6261], ["Au", "2c", 0, 0.5, 0.25]], "relaxed_in": "r²SCAN", "starting_structure": "a calculated one from the Alexandria database"}, "values": {"filled_shells": {"Ba 5p": {"electrons_per_atom": 6.0, "centre_eV": -14.58, "lower_mark_eV": -14.8, "upper_mark_eV": -14.4}, "Ag 4d": {"electrons_per_atom": 9.9, "centre_eV": -5.06, "lower_mark_eV": -5.2, "upper_mark_eV": -5.0}, "Au 5d": {"electrons_per_atom": 9.9, "centre_eV": -4.66, "lower_mark_eV": -4.8, "upper_mark_eV": -4.6}}, "states_at_the_fermi_level_per_eV_per_atom": 0.99, "mean_states_per_eV_per_atom_in_ranges_from_the_fermi_level": {"−1.5 to 0 eV": 0.48, "−0.3 to 0 eV": 0.56, "0 to 0.3 eV": 0.96, "0 to 1.5 eV": 1.29}, "shares_at_the_fermi_level_percent": {"Ba 5d": 71, "Ag 4d": 1, "the rest": 27}, "states_at_the_fermi_level_per_eV_per_atom_of_its_element": {"Ba 5d": 1.23, "Ag 4d": 0.038, "Au 5d": 0.049}}, "ground_state": {"method": "r²SCAN", "program": "our DFT code", "energy_above_hull_meV_per_atom": 39, "magnetic_order": "none"}, "notes_on_the_results": {"notes": ["Within 1.5 eV of the Fermi level the density of states, per eV and atom and averaged over about 0.1 eV, is highest (1.91) at +0.70 eV. It stays above half of that from +0.23 to +1.38 eV. Unaveraged, it is under 0.002, as in a gap or a very light band, from about −2.18 to −1.18 eV."]}, "run_times": {"this_property": ["Our DFT code, r²SCAN single point with density of states, 2 runs (14 atoms, 5×5×5 k-mesh, 9×9×9 k-mesh for the density of states): 76 s to 3.3 min each on 16 vCPUs.", "Of these, the runs added for the analysis of the shells (methods run: r²SCAN) used 20 vCPU-minutes.", "Of these, the runs added for the analysis of the Fermi level (methods run: r²SCAN) used 53 vCPU-minutes.", "A calculation may also rest on runs that weren't added for it."]}}